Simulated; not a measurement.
{"property": "adsorption energy", "adsorbate": "Ga(NMe2)3", "adsorbate_name": "tris(dimethylamido)gallium", "adsorbate_formula": "C6H18GaN3", "surface": "bare β-Ga₂O₃(010)", "series": ["Adsorption of compounds of Ga on bare β-Ga₂O₃(010), changing the ligands", "Adsorption of Ga(NMe2)3 on bare oxides, changing the oxide"], "definition": "The energy of the slab with one adsorbate, less those of the relaxed clean slab and the free adsorbate, so that a negative one means binding. It has no zero-point, thermal or spin–orbit term.", "method": "Plane-wave PAW DFT, with a dipole correction and Gaussian smearing of 0.01 eV, extrapolated to none. r²SCAN+rVV10 relaxed the slabs at a cutoff of 570 eV with the Γ point. rev-vdW-DF2, RPBE-D3, HSE06-D3 and ωB97M-V are self-consistent single points on those structures, at 510 eV (570 for ωB97M-V). D3 is the dftd3 library's, with zero damping for RPBE and Becke–Johnson damping for HSE06. The free adsorbate is in a box, at Γ, relaxed from a conformer that the learned potential OrbMol chose. The DFT code's cutoffs are the middle of a smooth edge, and its single points have its search for lower electronic states. The slab's runs have no spin, and that with the adsorbate was tested for a magnetic state.", "slab": "The slab was cut from the bulk crystal, with 6 planes, of which the lowest 2 are held. Its back is bare and relaxed. Its cell has 48 Ga and 72 O, and one adsorbate on one side, which is 0.73 per nm².", "search": "The learned potential PET-MAD with D3 and another learned potential proposed poses from 240 starts and 48 further moves. DFT took a few steps in 12 trials, and went on to relax 3. The search was for the whole molecule, and didn't look for its reactions, whose products may lie much lower. Starts were put in contact, so a barrier may lie between the gas and a structure here.", "known_errors": "Against 25 measured energies of small molecules on bare MgO, TiO₂ and ZnO, r²SCAN+rVV10 passed our check. It missed them by 0.12 eV on average (20% of their mean), always binding too strongly, and changes between like cases by 0.08 eV (23%). The other methods' errors in the energies were 9% in rev-vdW-DF2, 17% in RPBE-D3, 24% in HSE06-D3 and 19% in ωB97M-V. None of those adsorbates had Ga, so this case counts as unchecked. In 76 adsorptions of molecules on silicon and, less often, its oxide and nitride, mostly weak ones, the mean differences from our values corrected to CCSD(T) were 8% (0.05 eV) for r²SCAN+rVV10, 10% for rev-vdW-DF2, 12% for ωB97M-V, 15% for RPBE-D3 and 17% for HSE06-D3. In 70 random cases, two searches that were at least as thorough as this one differed by over 0.05 eV in five (by up to 1.2 eV, or about 50%), and in a sixth only one of them found a minimum with the molecule whole. So a lower structure is missed in a few per cent or more. In 25 cases, 1.3 to 2 times the area moved the energy by 0.02 eV on average (1%), and 0.19 at most. In 27 cases on nine crystalline faces, a slab half as thick again moved it by 0.01 eV on average (1%) and 0.08 at most, but on rutile TiO₂(110) the thickness moved it by up to 0.3 eV (12%).", "notes": ["The energies count from a single molecule, but its vapour can be largely dimers or larger clusters, from which it would bind less strongly.", "The energies here count from a higher, metastable form."], "adsorption_energy_eV": {"r²SCAN+rVV10": -5.08, "rev-vdW-DF2": -4.37, "RPBE-D3": -4.07, "HSE06-D3": -5.04, "ωB97M-V": -5.15}, "agreement": "The 5 functionals agree on the sign. They span 1.08 eV, or 21% of r²SCAN+rVV10's value.", "lower_product_from_another_start": {"about": "So in r²SCAN+rVV10 the whole adsorbate is at best metastable. The barrier to this wasn't calculated and may be high, and other products may lie lower.", "binding": "It is split into C4H12GaN2 (bonded to the surface's Ga and O) and C2H6N (bonded to the surface's Ga). Within the adsorbate 1 Ga–N bond opened. Within the slab 1 Ga–O bond formed.", "energy_from_the_same_zero_eV": {"r²SCAN+rVV10": -5.16, "rev-vdW-DF2": -4.46, "RPBE-D3": -4.06, "HSE06-D3": -5.07, "ωB97M-V": -5.17}}, "log10_of_the_desorption_rate_per_s": {"about": "Only an estimate, which takes the binding energy for the barrier. Its prefactor of 1e16 per second is assumed, and could be off by two or three powers of ten. Each 0.1 eV of error in the energy is about another, and r²SCAN+rVV10 mostly binds too strongly, so the true rate is probably higher, and may lie outside the range. A reaction may come first.", "150 °C": {"r²SCAN+rVV10": -45, "range_over_the_functionals": [-45, -32]}, "300 °C": {"r²SCAN+rVV10": -29, "range_over_the_functionals": [-29, -20]}}, "in_r²SCAN+rVV10": {"geometry": {"about": "A bond here is a distance within 0.4 Å of the sum of two covalent radii, or 0.3 Å with H.", "binding": "Its Ga is bonded to 1 O of the surface; 2 of its N are each bonded to 1 Ga of the surface.", "bonds_to_the_surface": {"adsorbate Ga (which had bonds to 3 N) to surface O (which had bonds to 2 Ga)": {"ang": [1.88], "bond_index_ICOBI": [0.6]}, "adsorbate N (which had bonds to 2 C and 1 Ga) to surface Ga (which had bonds to 3 O)": {"ang": [1.98, 2.0], "bond_index_ICOBI": [0.59, 0.53]}}, "height_of_its_lowest_Ga_over_the_outermost_O_ang": 1.74, "its_most_changed_bonds_free_and_adsorbed_ang": {"Ga–N": [[1.815, 2.047], [1.815, 1.975], [1.815, 1.836]], "C–N": [[1.443, 1.49], [1.443, 1.49], [1.443, 1.485], [1.443, 1.473]], "C–H": [[1.1, 1.111], [1.101, 1.092], [1.101, 1.092], [1.1, 1.093]]}, "largest_move_in_the_slab_but_for_H_ang": {"Ga": 0.46}, "shortest_distance_to_its_periodic_images_ang": 4.9}, "parts_of_the_energy_eV": {"straining_the_slab": 1.11, "straining_the_adsorbate": 1.95, "between_its_periodic_images_without_the_slab": -0.01, "joining_the_two_in_those_shapes": -8.13}, "rVV10's_term_within_the_whole_eV": -0.82, "bader_charges_e": {"net_on_the_adsorbate's_atoms": 0.26, "at_its_closest_bonds_before_and_after": {"adsorbate Ga (which had bonds to 3 N)": [1.65, 1.76], "surface O (which had bonds to 2 Ga)": [-1.24, -1.32], "adsorbate N (which had bonds to 2 C and 1 Ga)": [-1.27, -1.24], "surface Ga (which had bonds to 3 O)": [1.85, 1.88]}}, "dipole_of_the_free_adsorbate_debye": 0.01, "shift_of_the_vacuum_level_on_adsorption_eV": -1.25, "structure": {"about": "In Å, from the slab's nearest atom, with z along the outward normal.", "cell_ang": [[11.595, 0.0, 0.0], [-2.913, 11.854, 0.0], [0.0, 0.0, 32.0]], "adsorbate": ["Ga 0.50 -0.59 1.72", "C -2.13 -0.02 2.65", "N -1.47 -1.12 1.90", "C -1.95 -2.40 2.43", "H -1.88 -0.11 3.72", "H -1.76 0.95 2.32", "H -3.21 -0.06 2.52", "H -1.60 -3.22 1.80", "H -3.05 -2.41 2.43", "H -1.62 -2.54 3.46", "C 1.74 0.44 4.09", "N 1.01 0.74 2.87", "C 1.29 2.06 2.37", "H 1.46 1.15 4.89", "H 2.83 0.51 3.97", "H 1.50 -0.56 4.45", "H 2.37 2.21 2.13", "H 0.69 2.30 1.49", "H 1.05 2.83 3.12", "C 3.06 -1.88 2.02", "N 1.64 -2.20 1.72", "C 1.23 -3.28 2.66", "H 3.27 -0.84 1.76", "H 3.73 -2.58 1.51", "H 3.23 -1.96 3.10", "H 0.27 -3.70 2.37", "H 1.18 -2.89 3.69", "H 1.98 -4.07 2.64"], "nearest_atoms_of_the_slab": ["O 0.00 0.00 0.00", "Ga -1.70 -0.76 -0.04", "Ga 1.35 -3.08 -0.06", "O 2.64 0.41 -0.03", "O -0.26 -3.83 0.02", "Ga 4.21 -0.40 -0.42", "O -2.98 -4.22 0.02", "O 2.81 -4.19 -0.11", "O -0.16 4.12 -0.01", "Ga 2.73 2.26 -0.39", "O 5.43 -3.84 0.00", "O -3.12 0.38 -0.13", "O 2.72 4.00 -0.01", "O 4.06 -1.81 -1.57", "O 1.32 1.97 -1.65", "Ga -0.18 3.10 -1.51", "O 5.83 0.06 0.00", "Ga 4.28 -3.77 -1.46", "O 1.39 -1.92 -1.53", "Ga -3.02 2.20 -0.45", "Ga -1.37 -3.80 -1.44", "Ga 1.15 -0.01 -1.53", "Ga -4.53 -3.44 -0.42", "O -1.70 -1.87 -1.50", "Ga 2.68 -6.00 -0.45", "Ga -3.06 -6.04 -0.40"]}}, "orbital_levels_from_the_vacuum_eV": {"about": "A thin slab's edges differ from a thick crystal's, and may be those of either face. An empty level within 1.2 eV of the vacuum is left out.", "r²SCAN+rVV10": {"clean_slab_over_the_whole_zone": {"highest_filled": -6.41, "lowest_empty": -4.49}, "free_adsorbate": {"highest_filled": -4.7}, "with_the_adsorbate_on_the_mesh": {"highest_filled": -4.8, "lowest_empty": -3.19, "shares_of_those_on_the_adsorbate": [0.98, 0.03]}}, "HSE06": {"clean_slab_over_the_whole_zone": {"highest_filled": -7.19, "lowest_empty": -4.08}, "free_adsorbate": {"highest_filled": -5.37}, "with_the_adsorbate_on_the_mesh": {"highest_filled": -5.45, "lowest_empty": -2.8, "shares_of_those_on_the_adsorbate": [0.98, 0.03]}}}, "runs_below": "They are those on the slab with its adsorbate, and any that ran out of memory. The references' had like inputs, and are left out with their warnings. The first steps were stopped after six on purpose, which the DFT code can call a failure.", "run_times": ["run in the DFT code that needed more memory, 5 runs: 46 to 3,520 s each on 8 vCPUs (AMD EPYC, Intel Xeon).", "relaxations with a learned potential, and not DFT (148 atoms): 46 s on one shared H100.", "search for poses with the learned potential PET-MAD-S 1.6.0 and D3 (148 atoms): 1,080 s on 16 vCPUs (Intel Xeon).", "r²SCAN+rVV10 first steps from several poses in the DFT code, 4 runs (148 atoms): 198 to 957 s each on 8 vCPUs (AMD EPYC, Intel Xeon).", "r²SCAN+rVV10 relaxation, 2 runs (148 atoms): 169 to 351 s each on 8 vCPUs (AMD EPYC, Intel Xeon).", "r²SCAN+rVV10 single point, 2 runs (148 atoms): 76 to 380 s each on 16 vCPUs (AMD EPYC, Intel Xeon).", "rev-vdW-DF2 and RPBE single points, 2 runs (148 atoms): 50 to 58 s each on 8 vCPUs (AMD EPYC).", "HSE06 single point, 2 runs (148 atoms): 426 to 472 s each on 8 vCPUs (AMD EPYC).", "ωB97M-V single point, 2 runs (148 atoms): 1,138 to 1,742 s each on 16 vCPUs (AMD EPYC, Intel Xeon)."]}